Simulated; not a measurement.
{"material": "amorphous Nb₀.₆Hf₀.₄O₁.₆₇N₀.₄₂ on InGaAs₂", "family": "amorphous insulators on silicon, germanium and other cubic channels", "design": {"channel": "InGaAs2", "host": "Nb", "guest": "Hf", "share": 0.4, "nitrogen": 0.2}, "what": "one cell of amorphous Nb₀.₆Hf₀.₄O₁.₆₇N₀.₄₂", "formula": "Hf13Nb20N14O55", "method": "Quenched from the melt with the learned potential PET-MAD, which also gave the vibrations, and relaxed with its cell in r²SCAN (our DFT code). The gap with vibrations is from one snapshot, so its difference from the gap at rest is noisy. A gap is at Γ. It passes over one filled level for every 20 anions, and up to as many empty ones that are spread over fewer than ten atoms. The optical permittivity is from r²SCAN in VASP.", "check_against_measurements": {"summary": "This method failed its check, against internal photoemission from one group on 12 channels and photoemission from seven groups on silicon. Between channels, a change in the insulator's conduction edge over the channel's valence edge was 0.68 eV off (root mean square), where 0.5 was allowed and predicting no change gives 0.70. A change of insulator was 0.69 eV off for electrons, against 0.64, and 0.87 for holes, against 0.92. Without silica, both were about twice as far off as predicting no change. Against internal photoemission, the conduction edges of insulators other than silica lay 0.5 eV too low on silicon, on average, and 0.5 eV too high on germanium. Barriers for holes were 0.7 eV too high on average, and Al₂O₃'s and HfO₂'s on silicon 0.9 to 2.3 eV too high. Nine of the alloy channels weren't compared, SiGe among them. The channel's gap, which the barrier for electrons subtracts, is unchecked, as are the density, the permittivity and the bonds.", "properties": {}}, "caveats": ["By our own rule, a cell is partly crystallised if its cations' strongest Bragg peak is over half a perfect crystal's. Glassy ones have 0.15 to 0.4 of it, and some lie between.", "The hybrid's gaps of these glasses can miss those of real films by about 2 eV either way. Silica's is 9.9 eV against a measured 8.9 (Afanas'ev and Stesmans, 2000)."], "quench_ps": 13.8, "partly_crystallised": false, "gap_ev": {"r2scan": 2.802, "hse06": 3.622, "dielectric_dependent_pbe0": 4.033, "dielectric_dependent_pbe0_with_vibrations": 3.808}, "cations": {"Hf": {"anions_around": 6.385, "median_bond_angstrom": 2.123}, "Nb": {"anions_around": 5.5, "median_bond_angstrom": 1.996}}, "largest_force_left_ev_angstrom": 0.054, "structure_from_learned_potential": {"lattice_angstrom": [[11.496, 0.0, 0.0], [0.0, 11.496, 0.0], [0.0, 0.0, 11.496]], "sites_fractional": [["Hf", 0.7248, 0.2162, 0.5583], ["O", 0.0727, 0.8647, 0.5374], ["Nb", 0.2078, 0.0394, 0.7576], ["O", 0.7529, 0.6727, 0.2394], ["Nb", 0.4662, 0.3335, 0.0766], ["O", 0.3122, 0.7138, 0.365], ["N", 0.8643, 0.5603, 0.481], ["Nb", 0.0771, 0.9113, 0.3566], ["O", 0.4726, 0.7565, 0.5035], ["O", 0.4946, 0.5322, 0.5797], ["N", 0.4063, 0.3037, 0.235], ["Hf", 0.6309, 0.5395, 0.1929], ["O", 0.7293, 0.8963, 0.1762], ["N", 0.2656, 0.0254, 0.9174], ["O", 0.6429, 0.8732, 0.6903], ["Nb", 0.6301, 0.0301, 0.1792], ["Nb", 0.4212, 0.9656, 0.94], ["Nb", 0.0656, 0.1719, 0.1871], ["Hf", 0.9565, 0.7193, 0.5313], ["Hf", 0.2376, 0.2153, 0.9739], ["O", 0.4861, 0.0259, 0.7964], ["O", 0.043, 0.9827, 0.7704], ["O", 0.8577, 0.6901, 0.8379], ["O", 0.2115, 0.1348, 0.1281], ["O", 0.8477, 0.479, 0.8107], ["O", 0.2893, 0.501, 0.4212], ["N", 0.3175, 0.3829, 0.0226], ["O", 0.6073, 0.2991, 0.9164], ["O", 0.9357, 0.2843, 0.2455], ["Hf", 0.7766, 0.8351, 0.7976], ["N", 0.8303, 0.3863, 0.0127], ["O", 0.1633, 0.3814, 0.8745], ["Nb", 0.4336, 0.6094, 0.4495], ["Hf", 0.1486, 0.5261, 0.5547], ["O", 0.7766, 0.4408, 0.2693], ["O", 0.1015, 0.6585, 0.4454], ["O", 0.6195, 0.2804, 0.432], ["Hf", 0.3153, 0.8334, 0.5222], ["Hf", 0.4832, 0.2234, 0.8052], ["O", 0.1016, 0.3092, 0.0759], ["Nb", 0.7914, 0.3072, 0.1541], ["O", 0.2516, 0.4203, 0.6577], ["N", 0.5413, 0.7084, 0.1234], ["Hf", 0.0258, 0.2316, 0.4984], ["O", 0.3941, 0.8086, 0.9584], ["O", 0.5264, 0.0742, 0.3083], ["N", 0.0781, 0.4038, 0.4317], ["O", 0.0022, 0.05, 0.4526], ["Nb", 0.5653, 0.9995, 0.6284], ["Nb", 0.947, 0.0894, 0.9007], ["O", 0.7256, 0.5907, 0.0337], ["O", 0.0318, 0.5454, 0.9854], ["N", 0.5228, 0.002, 0.0643], ["O", 0.3935, 0.5987, 0.8684], ["O", 0.863, 0.3177, 0.4856], ["Nb", 0.9131, 0.7147, 0.2278], ["O", 0.6719, 0.0493, 0.5171], ["O", 0.743, 0.3466, 0.6811], ["O", 0.0944, 0.7841, 0.2402], ["Nb", 0.8754, 0.5758, 0.9544], ["Hf", 0.8791, 0.4548, 0.6326], ["N", 0.2571, 0.6212, 0.0972], ["N", 0.7228, 0.1576, 0.1419], ["O", 0.4328, 0.9701, 0.5466], ["O", 0.0965, 0.1744, 0.8613], ["O", 0.8762, 0.1216, 0.6122], ["O", 0.0359, 0.0156, 0.24], ["O", 0.3577, 0.2461, 0.4521], ["Nb", 0.9788, 0.9928, 0.6112], ["O", 0.6615, 0.8112, 0.9265], ["Hf", 0.3858, 0.5246, 0.7127], ["Hf", 0.2477, 0.3462, 0.3454], ["O", 0.2887, 0.6485, 0.6008], ["Nb", 0.685, 0.7636, 0.0796], ["N", 0.8393, 0.1934, 0.8468], ["Nb", 0.4861, 0.2231, 0.3595], ["O", 0.5306, 0.5549, 0.3333], ["O", 0.8525, 0.9562, 0.8871], ["O", 0.4589, 0.3802, 0.7591], ["Nb", 0.4013, 0.6499, 0.0242], ["O", 0.4943, 0.5048, 0.0706], ["O", 0.2312, 0.9278, 0.3953], ["Nb", 0.9221, 0.4589, 0.3626], ["O", 0.1314, 0.2084, 0.343], ["O", 0.4224, 0.1949, 0.9781], ["O", 0.9604, 0.1204, 0.0573], ["N", 0.1261, 0.1461, 0.6299], ["O", 0.5892, 0.1717, 0.673], ["O", 0.012, 0.5968, 0.6484], ["N", 0.9888, 0.5741, 0.2527], ["Hf", 0.1845, 0.6323, 0.2782], ["O", 0.8921, 0.7292, 0.0655], ["O", 0.1894, 0.4548, 0.219], ["Nb", 0.1718, 0.4632, 0.0471], ["O", 0.8783, 0.8541, 0.6379], ["O", 0.6217, 0.3628, 0.1564], ["N", 0.0243, 0.3581, 0.6494], ["Nb", 0.1512, 0.2997, 0.7324], ["O", 0.3033, 0.1977, 0.7748], ["O", 0.9225, 0.8103, 0.3748], ["Nb", 0.7617, 0.3322, 0.8661], ["O", 0.264, 0.9121, 0.6798]]}, "structure_after_r2scan": {"lattice_angstrom": [[11.386, 0.029, 0.045], [0.029, 11.434, -0.146], [0.045, -0.146, 11.568]], "sites_fractional": [["Hf", 0.7224, 0.2143, 0.5572], ["O", 0.0789, 0.8692, 0.5323], ["Nb", 0.2074, 0.0351, 0.7654], ["O", 0.7529, 0.6777, 0.2383], ["Nb", 0.4712, 0.3313, 0.075], ["O", 0.3128, 0.7134, 0.3703], ["N", 0.8611, 0.5624, 0.4827], ["Nb", 0.0773, 0.9164, 0.3528], ["O", 0.4709, 0.7609, 0.5099], ["O", 0.502, 0.5357, 0.5833], ["N", 0.4134, 0.2989, 0.2328], ["Hf", 0.6295, 0.5472, 0.1932], ["O", 0.7389, 0.8977, 0.1739], ["N", 0.2632, 0.0223, 0.9203], ["O", 0.6463, 0.8708, 0.6873], ["Nb", 0.6296, 0.0256, 0.1848], ["Nb", 0.4243, 0.9649, 0.9397], ["Nb", 0.0614, 0.1722, 0.1869], ["Hf", 0.9571, 0.7219, 0.5307], ["Hf", 0.2376, 0.2145, 0.9756], ["O", 0.486, 0.0211, 0.7956], ["O", 0.0406, 0.9817, 0.774], ["O", 0.862, 0.6897, 0.8369], ["O", 0.2087, 0.1335, 0.1256], ["O", 0.8445, 0.4787, 0.8103], ["O", 0.2947, 0.4966, 0.4266], ["N", 0.3216, 0.3809, 0.0219], ["O", 0.6044, 0.3014, 0.9152], ["O", 0.9337, 0.2885, 0.2494], ["Hf", 0.7811, 0.8341, 0.7951], ["N", 0.8315, 0.3848, 0.0081], ["O", 0.164, 0.3804, 0.879], ["Nb", 0.435, 0.6101, 0.457], ["Hf", 0.1507, 0.5266, 0.5578], ["O", 0.7764, 0.4445, 0.2672], ["O", 0.1026, 0.6563, 0.4461], ["O", 0.6165, 0.2759, 0.4335], ["Hf", 0.312, 0.8407, 0.5193], ["Hf", 0.4825, 0.2196, 0.8053], ["O", 0.1026, 0.3124, 0.0815], ["Nb", 0.7917, 0.3085, 0.1523], ["O", 0.2486, 0.4191, 0.663], ["N", 0.5403, 0.7159, 0.1241], ["Hf", 0.0222, 0.2338, 0.4964], ["O", 0.3938, 0.8094, 0.9562], ["O", 0.5205, 0.0621, 0.3113], ["N", 0.0787, 0.405, 0.4319], ["O", 0.0046, 0.0536, 0.4479], ["Nb", 0.5663, 0.995, 0.6249], ["Nb", 0.9428, 0.0883, 0.9047], ["O", 0.7242, 0.5936, 0.032], ["O", 0.0332, 0.545, 0.9836], ["N", 0.5306, 0.9914, 0.0639], ["O", 0.3988, 0.5926, 0.8692], ["O", 0.8607, 0.3195, 0.4849], ["Nb", 0.9132, 0.7183, 0.2262], ["O", 0.6706, 0.0451, 0.5126], ["O", 0.742, 0.3452, 0.6816], ["O", 0.0961, 0.7834, 0.2388], ["Nb", 0.8765, 0.5773, 0.9532], ["Hf", 0.8764, 0.4568, 0.6323], ["N", 0.2568, 0.6221, 0.095], ["N", 0.7118, 0.1625, 0.1547], ["O", 0.4274, 0.9771, 0.5465], ["O", 0.0941, 0.1742, 0.8658], ["O", 0.8747, 0.1216, 0.6048], ["O", 0.0307, 0.0144, 0.2336], ["O", 0.3526, 0.2451, 0.4483], ["Nb", 0.9886, 0.0007, 0.6106], ["O", 0.66, 0.8055, 0.9197], ["Hf", 0.3885, 0.5206, 0.7124], ["Hf", 0.2469, 0.3473, 0.3435], ["O", 0.2905, 0.6432, 0.6038], ["Nb", 0.6836, 0.7694, 0.0736], ["N", 0.8361, 0.1869, 0.8427], ["Nb", 0.4838, 0.2163, 0.3589], ["O", 0.5306, 0.5595, 0.335], ["O", 0.8514, 0.9518, 0.8958], ["O", 0.4607, 0.3727, 0.7493], ["Nb", 0.4035, 0.6506, 0.0231], ["O", 0.4917, 0.5078, 0.0749], ["O", 0.233, 0.9326, 0.3881], ["Nb", 0.9217, 0.4631, 0.3618], ["O", 0.1292, 0.2087, 0.3396], ["O", 0.4247, 0.1865, 0.9777], ["O", 0.9474, 0.1347, 0.0607], ["N", 0.1196, 0.1392, 0.6326], ["O", 0.5934, 0.1643, 0.6763], ["O", 0.0104, 0.5994, 0.6468], ["N", 0.9863, 0.5748, 0.251], ["Hf", 0.1863, 0.6352, 0.2793], ["O", 0.8953, 0.7291, 0.0643], ["O", 0.1961, 0.4593, 0.22], ["Nb", 0.1732, 0.4641, 0.0478], ["O", 0.8854, 0.8563, 0.6413], ["O", 0.6268, 0.3728, 0.1463], ["N", 0.0215, 0.3558, 0.6513], ["Nb", 0.1469, 0.2974, 0.7361], ["O", 0.3011, 0.1949, 0.7771], ["O", 0.9246, 0.8135, 0.3762], ["Nb", 0.7612, 0.3315, 0.8635], ["O", 0.2628, 0.9075, 0.6825]]}, "run_times": ["r²SCAN and HSE06 on the channel's crystal in our DFT code (8 atoms): 279 s on 16 vCPUs (AMD EPYC).", "melt, quench and vibrations of the glass with PET-MAD, 6 runs (102 atoms): 808 to 2,005 s each on 4 vCPUs (AMD EPYC, Intel Xeon).", "r²SCAN relaxation of the glass in our DFT code, 6 runs (102 atoms): 357 to 1,742 s each on 16 vCPUs (Intel Xeon).", "levels of the glass in our DFT code, once with HSE06 and twice with dielectric-dependent PBE0, 6 runs (102 atoms): 383 to 773 s each on 16 vCPUs (Intel Xeon).", "melt and quench of the insulator on the channel with PET-MAD, 10 runs (238 atoms): 601 to 1,536 s each on 16 vCPUs (AMD EPYC, Intel Xeon).", "r²SCAN relaxation of the stack in our DFT code, 10 runs (238 atoms): 359 to 952 s each on 16 vCPUs (Intel Xeon)."]}